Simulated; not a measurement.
{"title": "Next cycle's ligand exchange, on α-cristobalite SiO₂(101) with 4.9 single silanols per nm²: first YCp₃ binds at O–H and loses Cp as CpH; then H₂O replaces the grafted group's Cp with OH, releasing CpH (twice); and in this step SiCl₄ binds at the grafted group's O–H and loses Cl as HCl", "sort": "next cycle's ligand exchange", "process": "Steps of this sort occur in a precursor's half-cycle of atomic layer deposition. These molecules and this surface are one of many combinations that were calculated for comparison, and need not be a working process.", "equation": "Y–O–H* + SiCl₄ → Y–O–SiCl₃* + HCl", "notation": "A star marks what is bound to the surface. The atoms before a grafted atom count the surface's hydrogens that its ligands have taken, and it may be bonded to more. Cp is cyclopentadienyl.", "surface": "α-cristobalite SiO₂(101) with 4.9 single silanols per nm², carrying the product of O–H* + YCp₃ → O–Y(C₅H₅)₂* + CpH, and then of O–Y(C₅H₅)₂* + H₂O → O–Y(C₅H₅)(OH)* + CpH, and then of O–Y(C₅H₅)(OH)* + H₂O → O–Y(OH)₂* + CpH. Its Y atom is bonded to three O and one OH of the face's own", "molecules": ["YCp₃, tris(cyclopentadienyl)yttrium", "H₂O, water", "SiCl₄, silicon tetrachloride", "HCl, hydrogen chloride"], "series": [{"series": "on α-cristobalite SiO₂(101) with 4.9 single silanols per nm²: first YCp₃ binds at O–H and loses Cp as CpH; then H₂O replaces the grafted group's Cp with OH, releasing CpH (twice); and in this step MCl₄ binds at the grafted group's O–H and loses Cl as HCl", "what_changes": "the central atom M", "here": "Si"}, {"series": "on α-cristobalite SiO₂(101) with 4.9 single silanols per nm², at a grafted M–OH: SiCl₄ binds at O–H and loses Cl as HCl", "what_changes": "the hydroxide or amide that is grafted beneath", "here": "Y(OH)₂"}], "method": {"slab": "The slab was cut from the bulk crystal, with two sheets of tetrahedra. Its lowest layers are held at the bulk's places, and their cut bonds are capped with H. Its top was annealed with the learned potential PET-MAD-S 1.6, and r²SCAN+rVV10 then chose among several forms. The cell has r²SCAN+rVV10's own lattice constants. For this record DFT relaxed all but the 40 held atoms of the slab's 116 (YSi₃₂H₁₇O₆₆), in a periodic cell of 12.86 by 12.86 Å at 99° (1.63 nm²) that is 27.5 Å high. Any DFT that went into making the slab beforehand, as for its lattice constants, was done in our DFT code, another plane-wave PAW code.", "dft": "Plane-wave PAW DFT in VASP 6.6.1, with a cutoff of 500 eV, the Γ point alone, Gaussian smearing of 0.01 eV and a dipole correction. Each gas is one molecule in a box, at the same cutoff. The PAW datasets are VASP's Cl_h, H_GW, O_GW_new, Si and Y_sv, whose projectors are applied in real space on slabs. Structures were converged on r²SCAN+rVV10's own forces, to 0.03 eV/Å unless a doubt says otherwise, by our optimiser, in which a learned potential only chooses the next point. Each energy is then a single point from a fresh start, with its total moment held at a whole number. Where a closed shell on a slab had orbitals that polarise easily, or a narrow gap, a start with opposed moments was tried too, and a triplet if that won, if the gap was narrow or, in r²SCAN+rVV10, if one atom had filled and empty levels close together. A molecule with a small gap was tried at other total moments. Other methods began from r²SCAN+rVV10's moments, and on a slab kept an open shell's total. The lowest state is given, and that search can miss a lower one. The values in HSE06-D3(BJ), rev-vdW-DF2 and RPBE are such single points on r²SCAN+rVV10's structures, and not those methods' own minima or saddles. RPBE has no dispersion term, so can put a state that dispersion binds, as it does a large adsorbed molecule, far too high. Short launches in RPBE start each run, seed its spins, and print the charges of r²SCAN+rVV10's orbitals, which they then hold still. Their energies and forces, of which VASP can warn, aren't used.", "search": "Paths were searched with the potential PET-MAD (PET-MAD-S 1.6, learned from r²SCAN without spin), with D3(BJ) added. From 4 choices of reacting atoms it relaxed 257 poses with the bonds half made, tried to climb from 36 of them to saddles, and drove the bonds from 52 other starts, and found 3 paths, repeats included. The choices were of these sorts: at an OH bonded to one Y, with that group's own hydrogen; at an OH bonded to one Y, whose proton is passed on by an OH bonded to one Si and one Y. A second learned potential made 175 further searches for saddles and relaxed 200 poses of the adsorbed gas. 6 of the lowest paths were then tried in DFT. Each saddle has a negative curvature in DFT, and was followed down on both sides. A lower path, or another reaction altogether, may exist. Any barrier between the gas and the path's start wasn't searched for in DFT.", "zero_point_terms": "They are harmonic, from the vibrations of 8 atoms at and around the reacting bonds, with all the others held. Each is for r²SCAN+rVV10's own states, and needn't suit a method whose value is between others. DFT's are from central differences of 0.03 Å, which soften the turning of an X–H, so that a free H₂'s or HF's reads up to about 200i cm⁻¹. "}, "known_errors": ["This sort of step missed our check against measurements. Against 4 measured apparent activation energies, of silanes with silica's OH and of water with Al–CH₃, with zero-point terms added, r²SCAN+rVV10 was off by 0.27 eV on average (31% of their mean size), and too low in 2. On the same structures the error was 0.26 eV (30%) in HSE06-D3(BJ), 0.28 eV (33%) in rev-vdW-DF2, 0.48 eV (56%) in RPBE. Of 5 differences over 0.3 eV between those cases, r²SCAN+rVV10 had the right sign in 3, and was off by 0.45 eV (55%) on average. One reference was measured in supercritical CO₂, and one is our slope through two measured rates. No barrier of a metal precursor, or on a nitride, was checked. As a rough test of energies, one molecule's ligand exchanges in r²SCAN+rVV10 released this share of a whole cycle's measured heat, which includes the film's condensation: 72% for Al₂O₃. These checks, and any counts of repeated searches, are from calculations in our DFT code, another code. On our DFT code's structures for 81 cases, VASP's barriers and energies differed from that code's by a mean 0.016 eV in r²SCAN+rVV10 (1.4% of their mean size), by 0.009 eV or less in HSE06-D3(BJ) and RPBE (under 1%), and by 0.031 eV in rev-vdW-DF2 (3%). In the 38 quickest of 64 cases that were repeated whole, r²SCAN+rVV10's values differed by a median 0.013 eV (1%). But three of those searches ended with another path or site, and had values up to fourfold, or 1.5 eV, apart.", "In 97 random steps of this kind, searched with one potential, a second search with twice the tries found a path more than 0.1 eV lower, or one with no barrier, in 16, where barriers averaged 0.9 eV. Three slower ones hadn't ended, and neither search can find a mechanism that wasn't among its routes.", "In our DFT code, a finer k-mesh moved barriers and reaction energies by under 0.01 eV on average (under 1%), and by 0.17 eV at most.", "Energies are electronic ones, extrapolated to no smearing, with no zero-point, thermal or entropy terms and no spin–orbit coupling. They hold for this slab and coverage, and the slab's size wasn't varied for this case."], "doubts": ["Some of these results are doubtful; see the notes after them."], "reacting_bonds": {"site_and_mechanism": "at an OH bonded to one Y, with that group's own hydrogen", "bonds_to_form": ["H116–Cl119", "Si117–O114"], "bonds_to_break": ["O114–H116", "Si117–Cl119"]}, "outcome": "Three saddles were found on the path. The path's largest rise is from intermediate 3 to the products apart.", "values": [{"quantity": "barrier", "definition": "The energy of saddle 1 less that of the adsorbed complex. It's the path's largest rise from a minimum to a later saddle. The path itself starts 0.60 eV above the latter, and no barrier between those two was calculated.", "eV": null}, {"quantity": "saddle's energy from the gas", "definition": "The energy of saddle 1 less that of the reactants apart. It's negative where the saddle lies below the gas's level.", "eV": {"r²SCAN+rVV10": -0.47, "HSE06-D3(BJ)": -0.47, "rev-vdW-DF2": -0.4, "RPBE": 0.47}, "agreement": "The slab's 3 methods with dispersion agree on the sign, and span 0.07 eV, or 15% of r²SCAN+rVV10's value. RPBE, without dispersion, has the opposite sign to r²SCAN+rVV10.", "zero_point_term_to_add_eV": {"r²SCAN+rVV10": 0.03}}, {"quantity": "reverse barrier, out of an earlier well", "definition": "The energy of saddle 1 less that of intermediate 3. It's the largest such rise on the way back from the path's end. In RPBE, another of the path's saddles or minima gives a larger value, which is the one given. Intermediate 3 comes before the step's own change is complete, and from the path's end back to it the largest rise is only 0.19 eV in r²SCAN+rVV10.", "eV": {"r²SCAN+rVV10": 1.36, "HSE06-D3(BJ)": 1.33, "rev-vdW-DF2": 1.19, "RPBE": 1.18}, "agreement": "The slab's 3 methods with dispersion span 0.17 eV, or 13% of r²SCAN+rVV10's value.", "zero_point_term_to_add_eV": {"r²SCAN+rVV10": -0.03}}, {"quantity": "largest rise", "definition": "Each method's own largest rise from one state to a later one, between the reactants and the products, among the states that it calculated. In r²SCAN+rVV10 it's from intermediate 3 to the products apart.", "eV": null}, {"quantity": "adsorption energy", "definition": "The energy of the adsorbed complex less that of the reactants apart. It's negative where the gas binds. In that state O114–Si117 formed already, though none of the step's bonds has parted. Only places near the reacting sites were searched.", "eV": {"r²SCAN+rVV10": -1.13, "HSE06-D3(BJ)": -1.13, "rev-vdW-DF2": -1.01, "RPBE": 0.05}, "agreement": "The slab's 3 methods with dispersion agree on the sign, and span 0.12 eV, or 11% of r²SCAN+rVV10's value. RPBE, without dispersion, has the opposite sign to r²SCAN+rVV10.", "zero_point_term_to_add_eV": {"r²SCAN+rVV10": 0.08}}, {"quantity": "reaction energy", "definition": "The energy of the products apart less that of the reactants apart. It's negative where the step releases energy. The surface after was relaxed from this path's end, and may not be in its lowest form.", "eV": {"r²SCAN+rVV10": -1.1, "HSE06-D3(BJ)": -1.09, "rev-vdW-DF2": -0.98, "RPBE": -0.5}, "agreement": "The slab's 3 methods with dispersion agree on the sign, and span 0.12 eV, or 11% of r²SCAN+rVV10's value. RPBE, without dispersion, has the same sign as r²SCAN+rVV10.", "zero_point_term_to_add_eV": {"r²SCAN+rVV10": -0.07}}, {"quantity": "reaction energy before anything leaves", "definition": "The energy of the path's end less that of the reactants apart.", "eV": {"r²SCAN+rVV10": -1.63, "HSE06-D3(BJ)": -1.6, "rev-vdW-DF2": -1.48, "RPBE": -0.71}, "agreement": "The slab's 3 methods with dispersion agree on the sign, and span 0.15 eV, or 9% of r²SCAN+rVV10's value. RPBE, without dispersion, has the same sign as r²SCAN+rVV10.", "zero_point_term_to_add_eV": {"r²SCAN+rVV10": -0.02}}, {"quantity": "desorption energy of what leaves", "definition": "The energy of the products apart less that of the path's end. It includes the surface's relaxation afterwards, and no barrier to it was searched for.", "eV": {"r²SCAN+rVV10": 0.53, "HSE06-D3(BJ)": 0.52, "rev-vdW-DF2": 0.5, "RPBE": 0.21}, "agreement": "The slab's 3 methods with dispersion agree on the sign, and span 0.03 eV, or 6% of r²SCAN+rVV10's value. RPBE, without dispersion, has the same sign as r²SCAN+rVV10.", "zero_point_term_to_add_eV": {"r²SCAN+rVV10": -0.04}}], "rate_constants": {"about": "log₁₀ of rates in s⁻¹ over one saddle at one site, by harmonic transition-state theory. Each takes its method's energies, and r²SCAN+rVV10's quantum vibrations of the atoms that the zero-point terms cover, with those under 50 cm⁻¹ raised to that. The spread is that of the methods with dispersion. It isn't the whole error, since tunnelling, other paths, anharmonic motion and the other atoms' entropy are left out. None is given where a barrier is too low for the theory, or from a molecule that the method binds by under 3kT. They haven't been checked against measurements, and aren't rates of growth or etching.", "tables": [{"of": "From the gas over saddle 1. It's for a free site and an ideal gas at 1 Torr, and holds while adsorbed molecules mostly desorb again. None is given where they would mostly fill the site.", "rates": [{"celsius": 200, "log10_per_second": {"r²SCAN+rVV10": null, "HSE06-D3(BJ)": 4.5, "rev-vdW-DF2": 3.8, "RPBE": -5.4}}, {"celsius": 300, "log10_per_second": {"r²SCAN+rVV10": 3.9, "HSE06-D3(BJ)": 3.8, "rev-vdW-DF2": 3.3, "RPBE": -4.4}, "spread_in_decades": 0.6}, {"celsius": 400, "log10_per_second": {"r²SCAN+rVV10": 3.4, "HSE06-D3(BJ)": 3.4, "rev-vdW-DF2": 2.9, "RPBE": -3.6}, "spread_in_decades": 0.5}]}, {"of": "Backwards from intermediate 3 over saddle 1.", "rates": [{"celsius": 100, "log10_per_second": {"r²SCAN+rVV10": -6.0, "HSE06-D3(BJ)": -5.6, "rev-vdW-DF2": -3.8, "RPBE": null}, "spread_in_decades": 2.2}, {"celsius": 200, "log10_per_second": {"r²SCAN+rVV10": -2.1, "HSE06-D3(BJ)": -1.8, "rev-vdW-DF2": -0.4, "RPBE": null}, "spread_in_decades": 1.7}, {"celsius": 300, "log10_per_second": {"r²SCAN+rVV10": 0.4, "HSE06-D3(BJ)": 0.6, "rev-vdW-DF2": 1.9, "RPBE": null}, "spread_in_decades": 1.5}, {"celsius": 400, "log10_per_second": {"r²SCAN+rVV10": 2.2, "HSE06-D3(BJ)": 2.4, "rev-vdW-DF2": 3.4, "RPBE": null}, "spread_in_decades": 1.2}]}]}, "notes": ["Where two minima follow each other on the path, the saddle between them wasn't located. They can differ in conformation or in bonding.", "A separate search over sites and conformers found no product of this equation alone that lies more than 0.05 eV below this path's.", "HSE06-D3(BJ)'s exact exchange is on VASP's coarser grid (PRECFOCK = Fast). "], "states": {"about": "All of these are r²SCAN+rVV10's, unless a key names another method. An atom's number is its place in the cell, and a bonded neighbour is any atom within about 1.3 times the sum of the covalent radii, which at a saddle can be a mere contact. Energies count from the surface before the step, with any arriving gas far away. An imaginary wavenumber is from DFT's curvature along a direction that the optimiser's model gave, so its size is roughly a lower limit. Stiff vibrations are the harmonic ones above 1300 cm⁻¹, of the atoms around the reacting bonds alone. A slab's gap and edges are those of the whole thin slab at its k-points, surface states and underside included, so they aren't the material's own. Where a molecule has no bound empty level, its LUMO is a state of its box. The dipole is the whole cell's, and is positive where its positive end is on top. Bader's charges are from VASP's smooth valence density, in basins that critic2 found, and in tests lay up to 0.23 e from those of our DFT code (about 6% of Si's, and 10% of H's). ", "in_order": [{"state": "the surface before the step", "is": "a minimum", "lengths_Å": {"O114–H116": 0.95}, "stiff_vibrations_per_cm": [3930], "bonded_neighbours_Å": {"O114": "H116 0.95, Y110 2.03", "H116": "O114 0.95"}, "bader_charges_e": {"O114": -1.39, "H116": 0.64}, "gap_eV": {"r²SCAN+rVV10": 5.63, "HSE06-D3(BJ)": 6.6}, "band_edges_from_the_vacuum_eV": {"r²SCAN+rVV10": {"highest_filled": -6.86, "lowest_empty": -1.23}, "HSE06-D3(BJ)": {"highest_filled": -7.75, "lowest_empty": -1.15}}, "dipole_e_Å": 0.36}, {"state": "the arriving gas", "is": "a molecule of SiCl₄", "lengths_Å": {"Si117–Cl119": 2.02}, "bonded_neighbours_Å": {"Si117": "Cl119 2.02, Cl121 2.02, Cl120 2.02, Cl118 2.02", "Cl119": "Si117 2.02"}, "bader_charges_e": {"Si117": 2.91, "Cl119": -0.73}, "homo_lumo_gap_eV": {"r²SCAN+rVV10": 7.12, "HSE06-D3(BJ)": 7.92}}, {"state": "the adsorbed complex", "is": "a minimum off the path, the lowest that was found with the gas whole, which may lie at another site", "energy_eV": -1.13, "lengths_Å": {"Si117–Cl119": 2.17, "Si117–O114": 1.78, "Cl119–Y110": 2.84}, "stiff_vibrations_per_cm": [3740], "bonded_neighbours_Å": {"Y110": "O98 2.09, O105 2.14, O111 2.39, O114 2.39, O104 2.47, O78 2.55, Cl119 2.84", "Si117": "O114 1.78, Cl120 2.05, Cl118 2.16, Cl121 2.16, Cl119 2.17", "Cl119": "Si117 2.17, Y110 2.84"}, "bader_charges_e": {"Y110": 2.28, "O114": -1.45, "Si117": 2.92, "Cl119": -0.72, "sum over the atoms from the gas": -0.01}, "gap_eV": {"r²SCAN+rVV10": 5.3, "HSE06-D3(BJ)": 6.15}, "dipole_e_Å": 0.25, "other_bonds_since_the_reactants": "Y110–Cl119 formed"}, {"state": "the path's start", "is": "a minimum", "energy_eV": -0.52, "lengths_Å": {"H116–Cl119": 3.37, "Si117–O114": 3.4, "O114–H116": 0.96, "Si117–Cl119": 2.01}, "other_bonds_since_the_reactants": "Y110–Cl120 formed"}, {"state": "saddle 1", "is": "a saddle", "energy_eV": -0.47, "lengths_Å": {"H116–Cl119": 3.19, "Si117–O114": 2.7, "O114–H116": 0.96, "Si117–Cl119": 2.02}, "angles_deg": {"O114–H116–Cl119": 70, "Si117–Cl119–H116": 68, "H116–O114–Si117": 103, "Cl119–Si117–O114": 77}, "stiff_vibrations_per_cm": [3836], "bonded_neighbours_Å": {"O114": "H116 0.96, Y110 2.19", "H116": "O114 0.96", "Si117": "Cl119 2.02, Cl118 2.05, Cl121 2.05, Cl120 2.05", "Cl119": "Si117 2.02"}, "bader_charges_e": {"O114": -1.4, "H116": 0.66, "Si117": 2.88, "Cl119": -0.72}, "gap_eV": {"r²SCAN+rVV10": 5.27, "HSE06-D3(BJ)": 6.35}, "dipole_e_Å": 0.29, "other_bonds_since_the_reactants": "Y110–Cl120 formed"}, {"state": "intermediate 1", "is": "a minimum", "energy_eV": -1.07, "lengths_Å": {"H116–Cl119": 2.8, "Si117–O114": 1.79, "O114–H116": 0.96, "Si117–Cl119": 2.09}, "other_bonds_since_the_reactants": "Y110–Cl120 formed"}, {"state": "intermediate 2", "is": "a minimum", "energy_eV": -0.97, "lengths_Å": {"H116–Cl119": 2.43, "Si117–O114": 1.71, "O114–H116": 0.97, "Si117–Cl119": 2.27}}, {"state": "saddle 2", "is": "a saddle", "energy_eV": -0.96, "lengths_Å": {"H116–Cl119": 2.46, "Si117–O114": 1.71, "O114–H116": 0.97, "Si117–Cl119": 2.27}, "angles_deg": {"O114–H116–Cl119": 99, "Si117–Cl119–H116": 56, "H116–O114–Si117": 111, "Cl119–Si117–O114": 87}, "stiff_vibrations_per_cm": [3721], "bonded_neighbours_Å": {"H116": "O114 0.97", "Si117": "O114 1.71, Cl118 2.06, Cl120 2.11, Cl121 2.20, Cl119 2.27", "Cl119": "Si117 2.27"}, "bader_charges_e": {"O114": -1.44, "H116": 0.66, "Si117": 2.91, "Cl119": -0.73}, "gap_eV": {"r²SCAN+rVV10": 5.43, "HSE06-D3(BJ)": 6.28}, "dipole_e_Å": -0.15}, {"state": "intermediate 3", "is": "a minimum", "energy_eV": -1.83, "lengths_Å": {"H116–Cl119": 2.08, "Si117–O114": 1.62, "O114–H116": 0.99, "Si117–Cl119": 4.14}, "stiff_vibrations_per_cm": [3206], "bonded_neighbours_Å": {"H116": "O114 0.99", "Si117": "O114 1.62, Cl121 2.01, Cl118 2.01, Cl120 2.04", "Cl119": "Y110 2.61"}, "bader_charges_e": {"O114": -1.52, "H116": 0.71, "Si117": 2.98, "Cl119": -0.75}, "gap_eV": {"r²SCAN+rVV10": 5.8, "HSE06-D3(BJ)": 6.61}, "dipole_e_Å": 0.04}, {"state": "saddle 3", "is": "a saddle", "energy_eV": -1.45, "lengths_Å": {"H116–Cl119": 1.65, "Si117–O114": 1.61, "O114–H116": 1.13, "Si117–Cl119": 3.86}, "angles_deg": {"O114–H116–Cl119": 166, "Si117–Cl119–H116": 18, "H116–O114–Si117": 117, "Cl119–Si117–O114": 37}, "stiff_vibrations_per_cm": [1422], "bonded_neighbours_Å": {"H116": "O114 1.13, Cl119 1.65", "Si117": "O114 1.61, Cl118 2.01, Cl120 2.03, Cl121 2.05", "Cl119": "H116 1.65"}, "bader_charges_e": {"O114": -1.49, "H116": 0.58, "Si117": 2.98, "Cl119": -0.68}, "gap_eV": {"r²SCAN+rVV10": 5.39, "HSE06-D3(BJ)": 6.18}, "dipole_e_Å": -0.27}, {"state": "the path's end", "is": "a minimum", "energy_eV": -1.63, "lengths_Å": {"H116–Cl119": 1.37, "Si117–O114": 1.59, "O114–H116": 1.5, "Si117–Cl119": 3.99}, "stiff_vibrations_per_cm": [1797], "bonded_neighbours_Å": {"O114": "Si117 1.59, Y110 2.27", "H116": "Cl119 1.37", "Si117": "O114 1.59, Cl118 2.01, Cl121 2.05, Cl120 2.06", "Cl119": "H116 1.37"}, "bader_charges_e": {"O114": -1.5, "H116": 0.45, "Si117": 2.98, "Cl119": -0.5}, "gap_eV": {"r²SCAN+rVV10": 6.12, "HSE06-D3(BJ)": 7.11}, "dipole_e_Å": -0.24, "other_bonds_since_the_reactants": "Y110–Cl120 formed"}, {"state": "the surface after the step", "is": "a minimum", "lengths_Å": {"Si117–O114": 1.57}, "bonded_neighbours_Å": {"O114": "Si117 1.57, Y110 2.20", "Si117": "O114 1.57, Cl118 2.02, Cl121 2.06, Cl120 2.08"}, "bader_charges_e": {"O114": -1.53, "Si117": 2.97}, "gap_eV": {"r²SCAN+rVV10": 6.07, "HSE06-D3(BJ)": 7.01}, "band_edges_from_the_vacuum_eV": {"r²SCAN+rVV10": {"highest_filled": -7.52, "lowest_empty": -1.45}, "HSE06-D3(BJ)": {"highest_filled": -8.36, "lowest_empty": -1.35}}, "dipole_e_Å": 0.12, "other_bonds_since_the_reactants": "Y110–Cl120 formed"}, {"state": "the leaving gas", "is": "a molecule of HCl", "lengths_Å": {"H116–Cl119": 1.28}, "stiff_vibrations_per_cm": [2970], "bonded_neighbours_Å": {"H116": "Cl119 1.28", "Cl119": "H116 1.28"}, "bader_charges_e": {"H116": 0.29, "Cl119": -0.29}, "homo_lumo_gap_eV": {"r²SCAN+rVV10": 7.8, "HSE06-D3(BJ)": 8.31}}]}, "structures": {"about": "Positions in Å of the reacting groups and the atoms that hold them, with the vacuum along +z. The slab is periodic in its plane, so two bonded atoms may be printed a cell apart. The minima and saddles are r²SCAN+rVV10's."}, "notes_on_the_results": {"doubts": ["On the prepared surface one OH had gained or lost an atom, which the equations don't show.", "The path's start lies 0.60 eV above the adsorbed complex. No path up to it was converged, so a higher saddle may lie there. Or a much easier way may start from that complex.", "One of the potential's lowest adsorbed complexes reacted as DFT relaxed it, by this step or another, so there may be a way with no barrier, or a deeper well before the saddle."]}, "run_times": ["search for the lowest product with the learned potential PET-MAD and D3(BJ), 4 runs (121 to 143 atoms): 456 to 957 s each on 16 vCPUs (AMD EPYC).", "first guesses at the step's saddles with the learned potential PET-MAD and D3(BJ), 4 runs (121 to 143 atoms): 355 to 660 s each on 16 vCPUs (AMD EPYC, Intel Xeon).", "relaxations with a learned potential, and not DFT, 5 runs (116 to 132 atoms): 23 to 54 s each on one shared H100.", "checks of the proposed structures with the learned potential PET-MAD and D3(BJ), 5 runs (121 to 143 atoms): 44 to 433 s each on 8 vCPUs (AMD EPYC, Intel Xeon).", "r²SCAN+rVV10 relaxation in VASP, with the learned potential PET-MAD choosing the steps (112 atoms): 765 s on 16 vCPUs (AMD EPYC).", "r²SCAN+rVV10 single point in VASP, after a rough start in RPBE, 31 runs (112 to 132 atoms): 244 to 2,059 s each on 32 vCPUs (AMD EPYC, Intel Xeon).", "r²SCAN+rVV10 relaxation of a molecule in VASP, with the learned potential PET-MAD choosing the steps, 6 runs (2 to 31 atoms): 50 to 1,856 s each on 8 vCPUs (AMD EPYC, Intel Xeon).", "r²SCAN+rVV10 single point of a molecule in VASP, after a rough start in RPBE, 4 runs (2 to 31 atoms): 86 to 793 s each on 8 vCPUs (AMD EPYC, Intel Xeon).", "r²SCAN+rVV10 relaxation in VASP, with the learned potential PET-MAD choosing the steps, 22 runs (116 to 132 atoms): 263 to 5,468 s each on 32 vCPUs (AMD EPYC, Intel Xeon).", "search for the step's paths with the learned potential PET-MAD and D3(BJ) (121 atoms): 16,265 s on 16 vCPUs (AMD EPYC).", "searches for saddles and their ends with a learned potential, and not DFT, 3 runs (121 atoms): 56 to 555 s each on one shared H100.", "turning groups about their bonds, with no energies: 3 s on 4 vCPUs (AMD EPYC).", "r²SCAN+rVV10 search for saddles and their ends in VASP, with the learned potential PET-MAD choosing the steps, 2 runs (121 atoms): 3,749 to 21,714 s each on 32 vCPUs (AMD EPYC).", "rev-vdW-DF2 single point of a molecule in VASP, after a rough start in RPBE, 2 runs (2 to 5 atoms): 45 to 49 s each on 8 vCPUs (AMD EPYC).", "RPBE single point of a molecule in VASP, after a rough start in RPBE, 2 runs (2 to 5 atoms): 22 to 23 s each on 8 vCPUs (AMD EPYC, Intel Xeon).", "HSE06-D3(BJ) single point of a molecule in VASP, after a rough start in RPBE, 2 runs (2 to 5 atoms): 26 to 42 s each on 8 vCPUs (AMD EPYC, Intel Xeon).", "rev-vdW-DF2 single point in VASP, after a rough start in RPBE, 8 runs (116 to 121 atoms): 234 to 633 s each on 16 vCPUs (AMD EPYC, Intel Xeon).", "RPBE single point in VASP, after a rough start in RPBE, 8 runs (116 to 121 atoms): 156 to 664 s each on 16 vCPUs (AMD EPYC, Intel Xeon).", "HSE06-D3(BJ) single point in VASP, after a rough start in RPBE, 8 runs (116 to 121 atoms): 590 to 750 s each on 32 vCPUs (AMD EPYC, Intel Xeon).", "r²SCAN+rVV10 force constants by finite differences in VASP, 8 runs (116 to 121 atoms): 1,204 to 6,778 s each on 32 vCPUs (AMD EPYC, Intel Xeon).", "r²SCAN+rVV10 force constants by finite differences in VASP, 2 runs (2 to 5 atoms): 306 to 1,068 s each on 8 vCPUs (AMD EPYC, Intel Xeon)."]}